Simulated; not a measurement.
{"material": "amorphous Ta₂O₅ on monolayer MoS₂", "family": "amorphous insulators on monolayer channels", "design": {"channel": "MoS2", "host": "Ta", "guest": null, "share": 0.1, "nitrogen": 0}, "what": "one periodic stack of amorphous Ta₂O₅ and monolayer MoS₂, with two interfaces", "formula": "Mo12Ta30H8O79S24", "method": "A stack is periodic, with one perfect trigonal prismatic sheet of 12 formula units between the two faces of a film of the insulator. The film was melted and quenched alone by the learned potential PET-MAD, with every mass set to 25 u, and four hydrogens on each face, which extra anions balance (two H₂O in an oxide). Restraints kept it within 21 Å, the anions apart, and each hydrogen on an anion near its face. That potential, with D3's dispersion, laid the sheet on the film and set the stack's height. Then r²SCAN+rVV10 relaxed its atoms for up to about eight steps at Γ, and r²SCAN at one other k-point lined up the sheet and the film's middle by the potentials at their atoms. The insulator's edges are medians over 6 cells of the glass alone, which PET-MAD quenched and r²SCAN relaxed. They are from PBE0 with 1/ε∞ of exact exchange, in one snapshot of PET-MAD's zero-point and 300 K vibrations. The sheet is cut from the 2H crystal, as r²SCAN+rVV10 relaxes that. Its edges are the free sheet's in HSE06, each moved as spin–orbit coupling moves r²SCAN's. The code is our DFT code, but for the crystal, the spin–orbit shifts and the glass's ε∞, which are VASP's.", "check_against_measurements": {"summary": "This method failed its check, against 20 barriers for holes by photoemission on MoS₂ and WS₂ of one or more layers. A change of insulator was 1.31 eV off (root mean square), where 0.5 was allowed and predicting no change gives 1.28. The values were 1.0 eV off, and the worst, one each of TiO₂ and ZnO, 2.5 eV. Three changes of channel on silica were 0.95 eV off, against 0.57. Six conduction edges by internal photoemission were from 0.4 eV too low to 1.4 eV too high. These figures are from before hydrogen was tethered to the anions in the melt. The channel's gap, which the barrier for electrons subtracts, is unchecked, as are the density, the permittivity and the bonds.", "properties": {}}, "caveats": ["The barriers rest on the dipoles of the film's faces, which the potential and the assumed amount of hydrogen set, and the standard errors leave that out. The potential feels no long-range field, and nothing keeps a film unpolarised. So a stack's barriers are for the film's middle, between faces whose own can differ by 2 eV. An insulator that is grown on a sheet may meet it quite differently, and its screening of the sheet's gap isn't included.", "A stack has a gap if r²SCAN gives it over 0.3 eV at its one k-point. The others are averaged in, and the mean is unsound if they are the majority.", "By our own rule, a cell is partly crystallised if its cations' strongest Bragg peak is over half a perfect crystal's. Glassy ones have 0.15 to 0.4 of it, and some lie between.", "The hybrid's gaps of these glasses can miss those of real films by about 2 eV either way. Silica's is 9.9 eV against a measured 8.9 (Afanas'ev and Stesmans, 2000).", "The quick quench leaves defects in some films, such as molecules of water, or silicon with under four anions."], "this_stack": {"electron_barrier_ev": 1.237, "hole_barrier_ev": 2.354, "r2scan_gap_at_one_k_point_ev": 2.124}, "mean_of_all_stacks": {"electron_barrier_ev": 1.16, "hole_barrier_ev": 2.431, "percent_with_a_gap": 100.0}, "partly_crystallised": false, "strongest_bragg_peak_of_the_cations": 0.338, "closest_pair_across_without_hydrogen": {"atoms": "S–O", "angstrom": 2.98}, "hydrogens_on_no_anion": 0, "oxygens_with_two_or_more_hydrogens": 0, "quench_ps": 13.8, "structure_from_learned_potential": {"lattice_angstrom": [[11.0, 0.0, 0.0], [-5.5, 9.526, 0.0], [0.0, 0.0, 26.51]], "sites_fractional": [["Mo", 0.1716, 0.6613, 0.0509], ["S", 0.8377, 0.3273, 0.9921], ["S", 0.8363, 0.3266, 0.1087], ["Mo", 0.3388, 0.9957, 0.0511], ["S", 0.0052, 0.6614, 0.9922], ["S", 0.0048, 0.6607, 0.1096], ["Mo", 0.1726, 0.1617, 0.0514], ["S", 0.8381, 0.8267, 0.9931], ["S", 0.8382, 0.8271, 0.1101], ["Mo", 0.339, 0.4942, 0.0508], ["S", 0.0055, 0.1606, 0.9929], ["S", 0.0057, 0.1621, 0.11], ["Mo", 0.5052, 0.8277, 0.0515], ["S", 0.1721, 0.4948, 0.9922], ["S", 0.1728, 0.495, 0.1092], ["Mo", 0.505, 0.3275, 0.0512], ["S", 0.172, 0.9952, 0.9926], ["S", 0.172, 0.9953, 0.1098], ["Mo", 0.6713, 0.6602, 0.0513], ["S", 0.3387, 0.3275, 0.9924], ["S", 0.339, 0.3288, 0.1099], ["Mo", 0.8386, 0.994, 0.0517], ["S", 0.5059, 0.6615, 0.9925], ["S", 0.5047, 0.6604, 0.1097], ["Mo", 0.6701, 0.1604, 0.0509], ["S", 0.3392, 0.8289, 0.9928], ["S", 0.3378, 0.8288, 0.1095], ["Mo", 0.8375, 0.4944, 0.0507], ["S", 0.5047, 0.1613, 0.9922], ["S", 0.5051, 0.1617, 0.1098], ["Mo", 0.0054, 0.8276, 0.0512], ["S", 0.6706, 0.494, 0.9924], ["S", 0.6716, 0.4943, 0.1099], ["Mo", 0.0051, 0.3277, 0.0508], ["S", 0.6725, 0.9948, 0.9934], ["S", 0.6716, 0.9952, 0.1101], ["O", 0.2319, 0.8639, 0.3947], ["Ta", 0.0237, 0.5137, 0.2728], ["O", 0.0059, 0.684, 0.7008], ["O", 0.2673, 0.9895, 0.2909], ["O", 0.9762, 0.6706, 0.239], ["Ta", 0.9031, 0.1415, 0.4464], ["Ta", 0.0447, 0.116, 0.6449], ["O", 0.4507, 0.2569, 0.2594], ["O", 0.0247, 0.3533, 0.2925], ["O", 0.6312, 0.5725, 0.4506], ["Ta", 0.9139, 0.4063, 0.491], ["O", 0.393, 0.6201, 0.3517], ["O", 0.2972, 0.796, 0.8763], ["O", 0.0249, 0.2658, 0.3885], ["O", 0.8187, 0.5168, 0.5074], ["O", 0.8046, 0.0022, 0.3967], ["O", 0.3808, 0.9234, 0.7772], ["O", 0.6179, 0.3136, 0.8473], ["O", 0.884, 0.5108, 0.316], ["Ta", 0.0294, 0.5396, 0.7492], ["O", 0.7937, 0.7898, 0.5322], ["O", 0.7651, 0.7647, 0.7026], ["Ta", 0.1566, 0.7819, 0.4576], ["O", 0.9635, 0.7573, 0.4481], ["O", 0.0131, 0.2672, 0.6197], ["O", 0.0355, 0.9609, 0.6818], ["O", 0.4862, 0.7231, 0.7357], ["O", 0.5037, 0.4442, 0.3532], ["Ta", 0.7411, 0.9852, 0.8373], ["O", 0.8097, 0.2604, 0.4463], ["Ta", 0.409, 0.7049, 0.2851], ["O", 0.939, 0.1302, 0.818], ["O", 0.3422, 0.0541, 0.851], ["O", 0.1229, 0.0849, 0.5862], ["Ta", 0.4881, 0.5796, 0.4051], ["O", 0.8627, 0.47, 0.7859], ["O", 0.2471, 0.2508, 0.7653], ["Ta", 0.2495, 0.0409, 0.5551], ["O", 0.2107, 0.6463, 0.2882], ["O", 0.7045, 0.8438, 0.794], ["O", 0.5781, 0.5413, 0.809], ["O", 0.0623, 0.5817, 0.463], ["Ta", 0.5361, 0.0829, 0.637], ["O", 0.7762, 0.7822, 0.2833], ["O", 0.5766, 0.8723, 0.3109], ["O", 0.9797, 0.1586, 0.7121], ["O", 0.1051, 0.4236, 0.7743], ["O", 0.0632, 0.1252, 0.463], ["Ta", 0.9093, 0.3573, 0.626], ["Ta", 0.7268, 0.925, 0.563], ["Ta", 0.4075, 0.8385, 0.7211], ["O", 0.3079, 0.7847, 0.4932], ["Ta", 0.1974, 0.8555, 0.8345], ["O", 0.4517, 0.5745, 0.2565], ["Ta", 0.0732, 0.2408, 0.7695], ["O", 0.2244, 0.6708, 0.6993], ["O", 0.1901, 0.9438, 0.4941], ["O", 0.8127, 0.5994, 0.882], ["O", 0.3477, 0.8998, 0.6582], ["O", 0.5775, 0.8897, 0.8819], ["O", 0.0921, 0.9028, 0.7789], ["O", 0.4248, 0.078, 0.5767], ["O", 0.0088, 0.5552, 0.6115], ["O", 0.9778, 0.4492, 0.2051], ["O", 0.4589, 0.1997, 0.6654], ["O", 0.9847, 0.7949, 0.334], ["O", 0.8342, 0.9686, 0.8967], ["O", 0.5723, 0.0013, 0.6973], ["O", 0.1414, 0.101, 0.358], ["O", 0.8596, 0.3291, 0.5538], ["O", 0.4733, 0.2189, 0.7602], ["O", 0.3271, 0.3958, 0.4302], ["O", 0.5481, 0.7495, 0.5549], ["O", 0.0436, 0.329, 0.4878], ["O", 0.6175, 0.9979, 0.592], ["O", 0.9087, 0.059, 0.3036], ["Ta", 0.9577, 0.8095, 0.7284], ["Ta", 0.3915, 0.2885, 0.7094], ["O", 0.5134, 0.4819, 0.7115], ["Ta", 0.0666, 0.2177, 0.3282], ["O", 0.057, 0.8198, 0.8805], ["O", 0.2902, 0.4742, 0.5278], ["O", 0.2836, 0.6845, 0.5871], ["Ta", 0.1639, 0.9466, 0.3454], ["O", 0.7146, 0.2494, 0.6394], ["O", 0.9507, 0.4086, 0.6948], ["O", 0.1311, 0.6866, 0.7959], ["Ta", 0.7434, 0.889, 0.334], ["Ta", 0.3744, 0.6699, 0.5247], ["O", 0.816, 0.6764, 0.7774], ["O", 0.4482, 0.671, 0.4567], ["O", 0.2381, 0.2505, 0.6666], ["Ta", 0.7327, 0.5114, 0.8256], ["Ta", 0.7976, 0.6657, 0.4857], ["Ta", 0.1753, 0.724, 0.6301], ["Ta", 0.6243, 0.6655, 0.7505], ["Ta", 0.4437, 0.4103, 0.2884], ["O", 0.6649, 0.7316, 0.3758], ["Ta", 0.5093, 0.141, 0.8149], ["Ta", 0.8544, 0.6591, 0.2862], ["O", 0.1537, 0.8557, 0.5917], ["O", 0.4251, 0.8009, 0.225], ["O", 0.7964, 0.0389, 0.5055], ["Ta", 0.2186, 0.3059, 0.4857], ["O", 0.663, 0.5034, 0.2617], ["O", 0.6547, 0.0902, 0.8144], ["O", 0.308, 0.2209, 0.518], ["O", 0.8554, 0.9837, 0.6146], ["O", 0.2483, 0.3173, 0.2945], ["H", 0.3838, 0.1565, 0.2655], ["H", 0.9748, 0.3632, 0.1955], ["H", 0.6632, 0.4201, 0.2498], ["H", 0.4117, 0.8419, 0.195], ["H", 0.9586, 0.7385, 0.8842], ["H", 0.9326, 0.9985, 0.8953], ["H", 0.3967, 0.8246, 0.8774], ["H", 0.5869, 0.8437, 0.9113]]}, "structure_after_r2scan": {"lattice_angstrom": [[11.0, 0.0, 0.0], [-5.5, 9.526, 0.0], [0.0, 0.0, 26.51]], "sites_fractional": [["Mo", 0.1972, 0.6403, 0.0478], ["S", 0.8641, 0.3067, 0.9886], ["S", 0.864, 0.3061, 0.1057], ["Mo", 0.3648, 0.9746, 0.0478], ["S", 0.0315, 0.6408, 0.9884], ["S", 0.0312, 0.6412, 0.1064], ["Mo", 0.1984, 0.1408, 0.048], ["S", 0.8646, 0.807, 0.9893], ["S", 0.8654, 0.8071, 0.1069], ["Mo", 0.3648, 0.4741, 0.0479], ["S", 0.0313, 0.1396, 0.9889], ["S", 0.0317, 0.141, 0.1068], ["Mo", 0.5317, 0.8072, 0.0486], ["S", 0.1984, 0.4742, 0.9887], ["S", 0.1976, 0.4736, 0.1066], ["Mo", 0.5316, 0.3074, 0.048], ["S", 0.1989, 0.9748, 0.9888], ["S", 0.198, 0.974, 0.1068], ["Mo", 0.6983, 0.6404, 0.0481], ["S", 0.3651, 0.3075, 0.989], ["S", 0.3649, 0.3076, 0.1069], ["Mo", 0.8647, 0.9737, 0.0482], ["S", 0.532, 0.6412, 0.9891], ["S", 0.5314, 0.6399, 0.1072], ["Mo", 0.697, 0.1398, 0.0478], ["S", 0.3656, 0.8074, 0.9896], ["S", 0.3637, 0.8076, 0.1065], ["Mo", 0.8649, 0.4744, 0.0476], ["S", 0.5311, 0.1408, 0.9887], ["S", 0.5312, 0.1406, 0.1069], ["Mo", 0.0318, 0.8075, 0.0476], ["S", 0.6976, 0.4737, 0.989], ["S", 0.6988, 0.4739, 0.107], ["Mo", 0.0315, 0.3069, 0.0474], ["S", 0.6974, 0.9735, 0.9898], ["S", 0.6983, 0.9742, 0.1073], ["O", 0.2181, 0.8722, 0.3991], ["Ta", 0.0106, 0.5187, 0.272], ["O", 0.0165, 0.7037, 0.6986], ["O", 0.2626, 0.996, 0.2949], ["O", 0.9563, 0.6738, 0.2374], ["Ta", 0.895, 0.1494, 0.4481], ["Ta", 0.0379, 0.1317, 0.6473], ["O", 0.4333, 0.2634, 0.2623], ["O", 0.0093, 0.3596, 0.2937], ["O", 0.6186, 0.5783, 0.4506], ["Ta", 0.9006, 0.4091, 0.494], ["O", 0.3767, 0.6295, 0.3541], ["O", 0.2995, 0.8188, 0.8762], ["O", 0.0153, 0.2762, 0.3901], ["O", 0.8002, 0.5151, 0.509], ["O", 0.7979, 0.0127, 0.3983], ["O", 0.3807, 0.9348, 0.7772], ["O", 0.6204, 0.3216, 0.8473], ["O", 0.8684, 0.5152, 0.3151], ["Ta", 0.0387, 0.5481, 0.7526], ["O", 0.7772, 0.7897, 0.5351], ["O", 0.7614, 0.762, 0.6984], ["Ta", 0.1428, 0.7872, 0.4615], ["O", 0.9462, 0.7565, 0.4505], ["O", 0.0026, 0.2795, 0.6227], ["O", 0.026, 0.976, 0.6846], ["O", 0.4868, 0.7312, 0.7366], ["O", 0.4938, 0.4577, 0.3547], ["Ta", 0.7401, 0.9835, 0.8364], ["O", 0.7988, 0.2649, 0.4486], ["Ta", 0.3944, 0.7136, 0.2866], ["O", 0.941, 0.1335, 0.8207], ["O", 0.3397, 0.0736, 0.8467], ["O", 0.1212, 0.0997, 0.5901], ["Ta", 0.4725, 0.59, 0.4074], ["O", 0.8696, 0.481, 0.7876], ["O", 0.2463, 0.2494, 0.7667], ["Ta", 0.2417, 0.0479, 0.5585], ["O", 0.1947, 0.6528, 0.2892], ["O", 0.7179, 0.8574, 0.7883], ["O", 0.5806, 0.5513, 0.808], ["O", 0.05, 0.5869, 0.468], ["Ta", 0.5286, 0.0871, 0.6379], ["O", 0.7618, 0.7868, 0.2883], ["O", 0.5616, 0.8807, 0.3123], ["O", 0.9788, 0.1749, 0.7156], ["O", 0.1075, 0.4309, 0.7788], ["O", 0.0555, 0.1335, 0.4646], ["Ta", 0.8966, 0.3683, 0.6286], ["Ta", 0.72, 0.9301, 0.5642], ["Ta", 0.4063, 0.8452, 0.7222], ["O", 0.2961, 0.7929, 0.4966], ["Ta", 0.1969, 0.8737, 0.8346], ["O", 0.4366, 0.5832, 0.2586], ["Ta", 0.0749, 0.2461, 0.7734], ["O", 0.2231, 0.6747, 0.7021], ["O", 0.1664, 0.9424, 0.4997], ["O", 0.8149, 0.6098, 0.8808], ["O", 0.3438, 0.9013, 0.6591], ["O", 0.5682, 0.8669, 0.8755], ["O", 0.0884, 0.9124, 0.7785], ["O", 0.4172, 0.0784, 0.5766], ["O", 0.9918, 0.5635, 0.6116], ["O", 0.9757, 0.4595, 0.204], ["O", 0.4377, 0.1941, 0.6648], ["O", 0.9777, 0.7966, 0.3324], ["O", 0.8262, 0.9501, 0.8941], ["O", 0.57, 0.0088, 0.6976], ["O", 0.1173, 0.0992, 0.3575], ["O", 0.8463, 0.3296, 0.5565], ["O", 0.4881, 0.2351, 0.758], ["O", 0.3152, 0.4021, 0.433], ["O", 0.5334, 0.7587, 0.5587], ["O", 0.0337, 0.3351, 0.4908], ["O", 0.6157, 0.0105, 0.5935], ["O", 0.8877, 0.0693, 0.3039], ["Ta", 0.9555, 0.8178, 0.7276], ["Ta", 0.3862, 0.2943, 0.7098], ["O", 0.5102, 0.4874, 0.7102], ["Ta", 0.0498, 0.2232, 0.3296], ["O", 0.0554, 0.8381, 0.8803], ["O", 0.2815, 0.4791, 0.5316], ["O", 0.262, 0.6837, 0.5899], ["Ta", 0.1517, 0.9505, 0.3474], ["O", 0.702, 0.2617, 0.6428], ["O", 0.9512, 0.4261, 0.6964], ["O", 0.1345, 0.7033, 0.796], ["Ta", 0.7288, 0.8982, 0.3354], ["Ta", 0.3587, 0.6754, 0.5295], ["O", 0.8142, 0.6788, 0.7742], ["O", 0.4304, 0.6743, 0.4602], ["O", 0.232, 0.2657, 0.6688], ["Ta", 0.734, 0.5181, 0.8254], ["Ta", 0.7806, 0.6654, 0.488], ["Ta", 0.1589, 0.7296, 0.6353], ["Ta", 0.6248, 0.6713, 0.7485], ["Ta", 0.4296, 0.4192, 0.2905], ["O", 0.6462, 0.7462, 0.3802], ["Ta", 0.5117, 0.1504, 0.8136], ["Ta", 0.8386, 0.6606, 0.2861], ["O", 0.1453, 0.867, 0.5983], ["O", 0.4102, 0.8068, 0.226], ["O", 0.7876, 0.0417, 0.5067], ["Ta", 0.2106, 0.3127, 0.4889], ["O", 0.645, 0.5122, 0.2602], ["O", 0.6515, 0.0912, 0.818], ["O", 0.3001, 0.2246, 0.5195], ["O", 0.8518, 0.996, 0.6149], ["O", 0.2349, 0.3278, 0.2989], ["H", 0.3708, 0.1627, 0.27], ["H", 0.9808, 0.3799, 0.1913], ["H", 0.6423, 0.4323, 0.2436], ["H", 0.4004, 0.8419, 0.1939], ["H", 0.9598, 0.7527, 0.8841], ["H", 0.9212, 0.9676, 0.8913], ["H", 0.3923, 0.8266, 0.8756], ["H", 0.5755, 0.8051, 0.8997]]}, "definitions": "The barrier for holes is the channel's valence edge less the insulator's, and that for electrons is the insulator's conduction edge less the channel's. By our own rule, the glass's valence edge passes over one filled level for every 20 anions, which in oxides usually puts it 0.2 to 0.7 eV under the highest, and with nitrogen can put it further. Its conduction edge passes over up to as many empty levels that are spread over fewer than ten atoms.", "run_times": ["r²SCAN and HSE06 on the channel in our DFT code, 2 runs (3 to 12 atoms): 8 to 30 s each on 16 vCPUs (AMD EPYC, Intel Xeon).", "melt, quench and vibrations of the glass with PET-MAD, 6 runs (98 atoms): 900 to 1,981 s each on 4 vCPUs (AMD EPYC, Intel Xeon).", "r²SCAN relaxation of the glass in our DFT code, 6 runs (98 atoms): 135 to 507 s each on 16 vCPUs (AMD EPYC, Intel Xeon).", "levels of the glass in our DFT code, once with HSE06 and twice with dielectric-dependent PBE0, 6 runs (98 atoms): 205 to 414 s each on 16 vCPUs (AMD EPYC).", "melt and quench of the film with PET-MAD, 16 runs (117 atoms): 723 to 2,313 s each on 4 vCPUs (AMD EPYC, Intel Xeon).", "relaxation of the sheet on the film with PET-MAD and D3, 16 runs (153 atoms): 274 to 653 s each on 4 vCPUs (AMD EPYC, Intel Xeon).", "r²SCAN+rVV10 relaxation of the stack in our DFT code, 16 runs (153 atoms): 65 to 194 s each on 16 vCPUs (AMD EPYC, Intel Xeon)."]}